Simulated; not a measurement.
{"series": "The Σ33 (554)[1-10] symmetric tilt boundary in fcc crystals", "what_changes": "the crystal", "about": "These values are gathered from the members' own records, and the series may have further members that aren't given here. A pair of members is compared in the methods that have both. The methods disagree on it if two put it in opposite orders, each by more than any stated margin, and it's otherwise too close to tell if one is within that margin. Signs are counted likewise. A percentage is null where the mean size is within the margin. Agreement between methods doesn't show that they're right.", "quantities": [{"quantity": "the boundary's energy, in J/m²", "methods_and_checks": ["DFT at 0 K in the DFT code, on the lowest form that a search with potentials found, but for any that was set aside. r²SCAN relaxed it, and PBEsol and RPBE are single points, scaled to their own bulk volumes. The parted faces keep the boundary's repeat, with no larger reconstruction, and may keep part of the boundary. This sort missed its lab check, of clean boundaries in metals. The median of three of our higher-energy boundaries stood for a polycrystal. The energies were measured hot, and ours are at 0 K. Works of separation are unchecked."], "members": [{"member": "Al", "r²SCAN": 0.44, "PBEsol": 0.37, "RPBE": 0.33}, {"member": "Cu", "note": "With all its atoms free, the cleaved cell's thin grains or its second boundary changed, and r²SCAN's work of separation was 2.74 J/m². So the half of it around that boundary was held, which can leave the work a few per cent high. The grains are distorted even in their middles (an atom's neighbours lie up to 0.14 Å from their places), so the two boundaries interact. ", "r²SCAN": 0.562, "PBEsol": 0.583, "RPBE": 0.453}], "agreement": {"margin": 0.02, "all methods": {"on_each_member's_sign": {"agree": 2, "disagree": 0}, "on_each_pair's_order": {"agree": 1, "disagree": 0}}, "PBEsol against r²SCAN": {"on_each_member's_sign": {"agree": 2, "disagree": 0}, "on_each_pair's_order": {"agree": 1, "disagree": 0}, "mean_difference": -0.0245, "mean_absolute_difference_as_percent_of_the_mean_size": 9.1, "mean_absolute_difference_in_changes_between_members_as_percent_of_their_mean_size": 74.6}, "RPBE against r²SCAN": {"on_each_member's_sign": {"agree": 2, "disagree": 0}, "on_each_pair's_order": {"agree": 1, "disagree": 0}, "mean_difference": -0.11, "mean_absolute_difference_as_percent_of_the_mean_size": 21.9, "mean_absolute_difference_in_changes_between_members_as_percent_of_their_mean_size": 0.8}}}, {"quantity": "the work of separation, in J/m²", "methods_and_checks": ["DFT at 0 K in the DFT code, on the lowest form that a search with potentials found, but for any that was set aside. r²SCAN relaxed it, and PBEsol and RPBE are single points, scaled to their own bulk volumes. The parted faces keep the boundary's repeat, with no larger reconstruction, and may keep part of the boundary. This sort missed its lab check, of clean boundaries in metals. The median of three of our higher-energy boundaries stood for a polycrystal. The energies were measured hot, and ours are at 0 K. Works of separation are unchecked."], "members": [{"member": "Al", "r²SCAN": 1.52, "PBEsol": 1.67, "RPBE": 1.25}, {"member": "Cu", "note": "With all its atoms free, the cleaved cell's thin grains or its second boundary changed, and r²SCAN's work of separation was 2.74 J/m². So the half of it around that boundary was held, which can leave the work a few per cent high. The grains are distorted even in their middles (an atom's neighbours lie up to 0.14 Å from their places), so the two boundaries interact. ", "r²SCAN": 2.78, "PBEsol": 2.92, "RPBE": 1.94}], "agreement": {"margin": 0.04, "all methods": {"on_each_member's_sign": {"agree": 2, "disagree": 0}, "on_each_pair's_order": {"agree": 1, "disagree": 0}}, "PBEsol against r²SCAN": {"on_each_member's_sign": {"agree": 2, "disagree": 0}, "on_each_pair's_order": {"agree": 1, "disagree": 0}, "mean_difference": 0.145, "mean_absolute_difference_as_percent_of_the_mean_size": 6.7, "mean_absolute_difference_in_changes_between_members_as_percent_of_their_mean_size": 0.8}, "RPBE against r²SCAN": {"on_each_member's_sign": {"agree": 2, "disagree": 0}, "on_each_pair's_order": {"agree": 1, "disagree": 0}, "mean_difference": -0.555, "mean_absolute_difference_as_percent_of_the_mean_size": 25.8, "mean_absolute_difference_in_changes_between_members_as_percent_of_their_mean_size": 45.2}}}, {"quantity": "the excess volume, in Å³/Å²", "methods_and_checks": ["DFT at 0 K in the DFT code, on the lowest form that a search with potentials found, but for any that was set aside. r²SCAN relaxed it, and PBEsol and RPBE are single points, scaled to their own bulk volumes. The parted faces keep the boundary's repeat, with no larger reconstruction, and may keep part of the boundary. This sort missed its lab check, of clean boundaries in metals. The median of three of our higher-energy boundaries stood for a polycrystal. The energies were measured hot, and ours are at 0 K. Works of separation are unchecked."], "members": [{"member": "Al", "r²SCAN": 0.34}, {"member": "Cu", "note": "With all its atoms free, the cleaved cell's thin grains or its second boundary changed, and r²SCAN's work of separation was 2.74 J/m². So the half of it around that boundary was held, which can leave the work a few per cent high. The grains are distorted even in their middles (an atom's neighbours lie up to 0.14 Å from their places), so the two boundaries interact. ", "r²SCAN": 0.22}]}]}